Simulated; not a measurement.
{"formula": "CsKCdH4", "space_group": "Cmcm", "property": "effective masses", "method": {"name": "r²SCAN without spin–orbit coupling or phonons, as the bare bands' conductivity masses, averaged over each edge's carriers at 300 K", "program": "The DFT code and BoltzTraP2 26.3.1", "known_error": "In our tests against HSE06 with spin–orbit coupling, r²SCAN's mean masses were 8% off for the electrons of 12 semiconductors and 13% off for the holes of nine, which were mostly too light."}, "notes": ["A carrier's mass is the harmonic mean over directions.", "The distance to the next band is the least at one k-point, among the states within 0.1 eV of the edge.", "Coordinates of k are in the reciprocal axes of the conventional cell.", "The remaining notes are on the crystal's structure and ground state.", "The gap in r²SCAN is typically 20 to 30% too narrow, by our tests."], "values": {"electron_mass_mₑ": 0.58, "electron_masses_by_direction_mₑ": {"along c": 0.43, "along b": 0.53, "along a": 1.1}, "electron_density_of_states_mass_mₑ": 0.62, "effective_density_of_conduction_states_at_300_K_per_cm3": 1.2e+19, "conduction_bottom_at": "zone-boundary point k = (0, 1, 0)", "distance_to_the_next_conduction_band_eV": 1.01, "hole_mass_mₑ": 1.1, "hole_masses_by_direction_mₑ": {"along c": 0.52, "along a": 1.4, "along b": 5.3}, "hole_density_of_states_mass_mₑ": 1.5, "effective_density_of_valence_states_at_300_K_per_cm3": 4.4e+19, "valence_top_at": "Γ", "distance_to_the_next_valence_band_eV": 0.49}, "structure": {"cell": {"a": 6.407, "b": 11.141, "c": 8.608}, "sites": [["Cs", "4c", 0, 0.3191, 0.25], ["K", "4a", 0, 0, 0], ["Cd", "4c", 0, 0.664, 0.25], ["H", "8f", 0, 0.2352, 0.5832], ["H", "8g", 0.2346, 0.5669, 0.25]], "relaxed_in": "r²SCAN", "starting_structure": "a calculated one from the Alexandria database"}, "ground_state": {"method": "r²SCAN", "program": "dft", "energy_above_hull_meV_per_atom": 23, "magnetic_order": "none"}, "run_times": {"this_property": ["r²SCAN single point with band energies, 2 runs (14 atoms, 36 k-points): 14 s (bands at 40 k-points) and 20 s (bands at 45 k-points) on 4 vCPUs (Intel Xeon).", "r²SCAN single point with band energies, 4 runs (14 atoms, 36 k-points): from 12 s (bands at 181 k-points) to 24 s (bands at 320 k-points) on 16 vCPUs (Intel Xeon), summing to 61 s.", "BoltzTraP2, band interpolation and Boltzmann transport (14 atoms, 3 bands, 485 irreducible k-points): 11 s on 4 vCPUs (AMD EPYC).", "Together these used 19 vCPU-minutes."]}}